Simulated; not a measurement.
{"material": "amorphous SiO₂/largely crystalline HfO₂ with an oxide layer of 75% Sm and 25% Ga", "family": "dipole layers between amorphous silica and largely crystalline hafnia", "design": {"dopant": "Sm", "codopant": "Ga", "share": 25}, "added_cations_1e14_per_cm2": {"Ga": 1.81, "Sm": 5.44}, "method": "Learned potentials made this structure. NEP89 quenched the two films, and PET-MAD relaxed them, and then, with every mass set to 25 u, melted the middle of the stack at 5000 K, held it at 3200 K for 4.5 ps, cooled it to 1400 K in 9 ps and then to 100 K, and relaxed it. r²SCAN in our DFT code at 500 eV (PAW, Γ point, dipole correction) then relaxed it for up to 12 steps, towards 0.12 eV/Å. Atoms tagged 0 stayed where the potentials put them, and those tagged 2 moved as one body. The undoped stacks' and crystalline oxides' values were calculated beforehand in our DFT code, with the same PAW files. A threshold shift is the vacuum step of a blank, which is the same stack with a layer of HfO₂, less this stack's. The learned potential is poor for open 4f shells, so it melted Y in place of Sm, and only the DFT relaxation tells the two apart. There Sm is trivalent, with its 4f electrons held in the core, so their levels are left out of the gap.", "check_against_measurements": "This method missed its check: for six elements, differences between mean shifts were 0.32 V off, where 0.25 was allowed and predicting no change gives 0.44. That supports a large change's direction, and not its size. The other quantities are unchecked. No measured shift was compared for Ga. No measured shift was compared for Sm.", "limits": "There is no silicon channel, gate metal or fixed charge, and the layer was put at the interface by hand. The potentials have no explicit long-range electrostatics. PET-MAD's energies favour large dipoles more than r²SCAN's do, so it probably exaggerates differences between layers. The slab's free faces can set its gap. The melt's height is fixed by an assumed volume for each oxide, which the added thickness mostly repeats.", "note": "This is one small glass. Its step scatters from glass to glass by 0.6 to 1.2 V, depending on the layer, so only the mean of many is a prediction. A state's shares are as our DFT code divides it among the atoms, and another division would give other shares.", "caution": "Some of these results are doubtful; see the notes after them.", "zero_of_the_shifts": "The blank only adds HfO₂ to HfO₂, which should shift nothing, yet its vacuum step lies 0.26 ± 0.05 V from that of the stack with no layer, for an unknown cause. So the zero of these shifts is unsure by about that much, and those from the blank were mostly more negative than the measured ones.", "threshold_shift_of_all_cells_V": {"mean": -0.354, "standard_error": 0.072, "cells": 126, "mean_from_the_stack_with_no_layer": -0.102}, "r2SCAN": {"vacuum_step_hafnia_less_silica_eV": -0.632, "slab_gap_eV": 4.351, "highest_filled_state_shares": {"O": 0.94, "Si": 0.01, "Hf": 0.03, "Sm": 0.01, "Ga": 0.0}, "lowest_empty_state_shares": {"O": 0.55, "Si": 0.03, "Hf": 0.19, "Sm": 0.15, "Ga": 0.08}, "threshold_shift_V": -0.102, "largest_force_left_eV_per_angstrom": 0.068, "dopants": {"Ga": {"effective_coordination_number": 3.97, "oxygen_bond_angstrom": 1.85, "share_of_its_oxygens_on_Si": 0.43, "share_of_its_oxygens_on_Hf": 0.57}, "Sm": {"effective_coordination_number": 5.48, "oxygen_bond_angstrom": 2.328, "share_of_its_oxygens_on_Si": 0.38, "share_of_its_oxygens_on_Hf": 0.66}}, "Si_O_Si_bridges": 42, "oxygens_on_one_Si": 12, "O_O_bonds": 0}, "structure_from_the_learned_potentials": {"cell_angstrom": [10.5, 10.5, 29.0], "elements": "O O Si O O O O O O O Si O O O Si Si O O Si Si O O Si Si O O Si O Si Si O Si Si Si Si Si O Si Si O Si O Si O O O O O Si O O O O O O Si O O O O O O O Si O O Si O O O O O O Hf Hf Hf O O O Hf O O O O O Hf O O O Hf Hf Hf O O O Hf O O O O O Hf O O O O O O O Hf O O O O Hf O Hf O O Hf Hf O O O Hf O O O O O Hf O Hf Hf Hf Hf O Hf O O O Hf O Hf O Sm Ga O O Sm Sm O O O O Sm O O O O Ga Sm Sm O", "tags": "10100010110100101111011010000011100011111111101011110000100000100001011122112221211122111112122221211212212122121111121221112222222111121112222111111111111111111111", "positions_angstrom": [[5.6, 7.877, 11.812], [10.096, 2.97, 6.082], [9.899, 10.261, 10.402], [10.276, 7.886, 8.205], [8.275, 9.634, 7.562], [0.673, 5.413, 7.324], [7.712, 3.265, 10.18], [6.567, 9.819, 5.417], [1.131, 6.311, 9.78], [1.002, 2.191, 12.769], [7.968, 6.648, 6.431], [8.255, 7.689, 12.177], [10.433, 0.871, 7.627], [6.603, 4.826, 8.423], [6.865, 6.827, 12.14], [10.237, 1.318, 6.072], [4.164, 3.714, 13.354], [9.642, 3.944, 13.358], [9.351, 4.269, 14.904], [2.15, 5.526, 10.778], [8.426, 7.992, 5.575], [3.452, 2.188, 11.21], [4.746, 2.825, 12.066], [3.906, 7.888, 7.981], [3.25, 6.635, 11.295], [9.047, 0.356, 5.448], [1.273, 0.52, 8.458], [5.052, 3.951, 6.602], [8.095, 9.594, 5.949], [8.754, 8.41, 8.514], [5.386, 3.855, 10.952], [4.046, 8.072, 11.166], [3.116, 2.738, 9.702], [2.573, 0.771, 5.918], [4.541, 2.48, 7.052], [5.128, 10.182, 6.082], [2.903, 1.784, 14.744], [0.396, 3.614, 12.353], [9.012, 9.053, 12.754], [8.794, 9.138, 9.948], [6.636, 4.458, 10.062], [6.731, 6.189, 13.627], [3.342, 3.348, 14.734], [2.78, 4.32, 9.851], [3.537, 9.326, 12.081], [2.347, 10.496, 7.353], [5.526, 1.563, 12.601], [4.578, 6.407, 7.832], [9.24, 2.883, 9.873], [10.234, 3.574, 10.896], [7.011, 5.817, 10.874], [9.385, 1.262, 10.095], [7.896, 7.128, 8.0], [5.435, 1.147, 6.764], [3.135, 2.264, 6.256], [9.962, 4.317, 7.044], [9.543, 8.01, 16.381], [4.354, 2.448, 8.659], [2.32, 7.533, 7.742], [6.473, 6.124, 6.074], [8.878, 5.3, 6.321], [1.109, 0.936, 5.237], [4.113, 8.388, 9.542], [0.96, 6.769, 8.218], [9.624, 3.639, 8.491], [4.681, 8.892, 6.968], [5.628, 5.337, 7.225], [1.851, 1.88, 9.153], [3.78, 10.468, 5.158], [10.287, 9.778, 11.914], [1.459, 4.866, 12.108], [0.842, 10.04, 9.65], [5.832, 5.663, 21.831], [7.087, 2.161, 23.412], [8.797, 7.564, 18.261], [6.159, 2.246, 19.672], [8.556, 5.665, 22.018], [5.833, 2.162, 21.83], [5.795, 0.412, 23.787], [5.99, 8.88, 16.329], [5.794, 7.418, 23.787], [2.158, 9.454, 18.0], [9.951, 0.507, 20.261], [1.811, 7.432, 15.822], [0.54, 3.914, 23.779], [9.672, 7.414, 22.306], [4.766, 9.294, 18.099], [9.931, 7.404, 20.151], [7.116, 4.138, 19.413], [3.456, 0.427, 18.571], [8.644, 0.392, 18.697], [7.09, 9.16, 23.412], [2.006, 3.928, 19.729], [3.308, 2.164, 22.027], [5.836, 9.158, 21.829], [9.67, 3.913, 22.304], [0.541, 0.413, 23.78], [7.181, 7.311, 19.549], [8.557, 9.162, 22.019], [4.656, 3.928, 20.147], [7.162, 8.594, 14.736], [4.42, 7.416, 22.317], [9.936, 9.286, 18.417], [8.237, 7.412, 23.836], [2.982, 3.914, 23.839], [4.712, 7.464, 20.181], [5.794, 3.916, 23.788], [9.971, 3.805, 20.057], [8.235, 3.914, 23.831], [1.832, 9.162, 23.412], [9.78, 5.752, 18.168], [0.54, 7.413, 23.78], [4.682, 0.334, 20.188], [2.015, 5.322, 17.614], [5.884, 5.728, 19.746], [10.162, 1.795, 18.085], [0.855, 2.164, 19.72], [0.583, 5.658, 21.823], [4.208, 3.857, 16.032], [1.834, 5.661, 23.411], [7.089, 5.664, 23.412], [1.891, 7.309, 19.539], [7.385, 9.361, 17.963], [2.016, 0.467, 20.008], [9.671, 0.414, 22.306], [3.305, 9.166, 22.027], [2.981, 0.414, 23.842], [3.306, 5.665, 22.025], [0.58, 2.161, 21.825], [8.237, 0.412, 23.834], [4.421, 0.414, 22.318], [7.504, 1.96, 18.118], [8.375, 7.035, 15.011], [0.93, 9.124, 19.713], [6.028, 9.121, 19.725], [4.422, 3.916, 22.315], [4.783, 5.508, 18.05], [3.512, 3.856, 18.307], [4.722, 7.361, 16.042], [0.582, 9.159, 21.825], [8.553, 2.163, 22.018], [1.834, 2.163, 23.411], [2.98, 7.414, 23.84], [0.721, 5.641, 19.614], [1.02, 10.347, 14.98], [8.831, 3.706, 18.027], [1.362, 5.647, 15.875], [2.261, 2.081, 17.888], [7.868, 4.695, 15.416], [1.022, 1.785, 16.065], [5.719, 5.478, 15.757], [7.967, 10.235, 12.831], [4.72, 2.134, 18.29], [7.189, 0.377, 20.086], [5.132, 10.207, 15.253], [5.88, 10.038, 13.251], [9.847, 3.155, 15.943], [1.9, 4.118, 14.964], [7.316, 6.851, 16.773], [9.827, 8.3, 13.957], [0.491, 8.663, 15.43], [3.214, 7.489, 17.708], [2.123, 0.435, 13.079], [10.139, 5.695, 15.167]]}, "structure_after_r2SCAN": {"cell_angstrom": [10.5, 10.5, 29.0], "elements": "O O Si O O O O O O O Si O O O Si Si O O Si Si O O Si Si O O Si O Si Si O Si Si Si Si Si O Si Si O Si O Si O O O O O Si O O O O O O Si O O O O O O O Si O O Si O O O O O O Hf Hf Hf O O O Hf O O O O O Hf O O O Hf Hf Hf O O O Hf O O O O O Hf O O O O O O O Hf O O O O Hf O Hf O O Hf Hf O O O Hf O O O O O Hf O Hf Hf Hf Hf O Hf O O O Hf O Hf O Sm Ga O O Sm Sm O O O O Sm O O O O Ga Sm Sm O", "tags": "10100010110100101111011010000011100011111111101011110000100000100001011122112221211122111112122221211212212122121111121221112222222111121112222111111111111111111111", "positions_angstrom": [[5.661, 7.821, 11.685], [10.096, 2.97, 6.082], [9.917, 10.253, 10.388], [10.276, 7.886, 8.205], [8.275, 9.634, 7.562], [0.673, 5.413, 7.324], [7.761, 3.27, 10.21], [6.567, 9.819, 5.417], [1.133, 6.319, 9.779], [0.981, 2.221, 12.778], [7.968, 6.648, 6.431], [8.276, 7.786, 12.036], [10.433, 0.871, 7.627], [6.603, 4.826, 8.423], [6.959, 6.842, 12.018], [10.237, 1.318, 6.072], [4.24, 3.761, 13.318], [9.572, 4.005, 13.118], [9.341, 4.152, 14.698], [2.167, 5.527, 10.751], [8.426, 7.992, 5.575], [3.512, 2.22, 11.202], [4.821, 2.896, 12.01], [3.906, 7.888, 7.981], [3.296, 6.614, 11.241], [9.047, 0.356, 5.448], [1.273, 0.52, 8.458], [5.052, 3.951, 6.602], [8.095, 9.594, 5.949], [8.754, 8.41, 8.514], [5.408, 3.956, 10.902], [4.112, 8.028, 11.104], [3.124, 2.744, 9.697], [2.573, 0.771, 5.918], [4.541, 2.48, 7.052], [5.128, 10.182, 6.082], [3.036, 1.658, 14.526], [0.427, 3.629, 12.277], [9.104, 9.036, 12.729], [8.794, 9.164, 9.929], [6.701, 4.473, 10.038], [6.844, 6.158, 13.473], [3.379, 3.229, 14.63], [2.779, 4.321, 9.818], [3.635, 9.292, 11.991], [2.347, 10.496, 7.353], [5.713, 1.7, 12.489], [4.578, 6.407, 7.832], [9.278, 2.872, 9.867], [10.395, 3.534, 10.772], [7.164, 5.835, 10.772], [9.401, 1.251, 10.095], [7.896, 7.128, 8.0], [5.435, 1.147, 6.764], [3.135, 2.264, 6.256], [9.962, 4.317, 7.044], [9.661, 7.901, 16.234], [4.354, 2.448, 8.659], [2.32, 7.533, 7.742], [6.473, 6.124, 6.074], [8.878, 5.3, 6.321], [1.109, 0.936, 5.237], [4.144, 8.408, 9.507], [0.96, 6.769, 8.218], [9.624, 3.639, 8.491], [4.681, 8.892, 6.968], [5.628, 5.337, 7.225], [1.865, 1.86, 9.176], [3.78, 10.468, 5.158], [10.385, 9.736, 11.865], [1.495, 4.885, 12.095], [0.856, 10.022, 9.632], [5.933, 5.608, 21.641], [7.187, 2.106, 23.222], [8.898, 7.511, 18.12], [6.231, 2.166, 19.495], [8.656, 5.61, 21.827], [5.933, 2.107, 21.64], [5.895, 0.357, 23.597], [6.126, 8.853, 16.182], [5.894, 7.363, 23.596], [2.22, 9.429, 17.801], [10.056, 0.452, 20.07], [1.909, 7.259, 15.616], [0.641, 3.859, 23.589], [9.772, 7.359, 22.115], [4.874, 9.256, 17.919], [9.998, 7.366, 19.973], [7.175, 4.065, 19.247], [3.539, 0.376, 18.403], [8.729, 0.339, 18.531], [7.19, 9.105, 23.222], [2.097, 3.865, 19.592], [3.408, 2.109, 21.836], [5.936, 9.104, 21.639], [9.77, 3.858, 22.114], [0.641, 0.358, 23.589], [7.258, 7.245, 19.376], [8.657, 9.108, 21.828], [4.736, 3.874, 19.966], [7.314, 8.54, 14.597], [4.52, 7.361, 22.127], [10.023, 9.243, 18.23], [8.337, 7.357, 23.645], [3.082, 3.859, 23.649], [4.79, 7.409, 19.973], [5.894, 3.861, 23.597], [10.061, 3.758, 19.871], [8.335, 3.859, 23.641], [1.932, 9.107, 23.222], [9.908, 5.727, 17.99], [0.64, 7.358, 23.589], [4.786, 0.283, 20.001], [2.076, 5.222, 17.479], [5.96, 5.665, 19.558], [10.222, 1.756, 17.904], [0.939, 2.12, 19.539], [0.684, 5.603, 21.633], [4.2, 3.719, 15.949], [1.934, 5.606, 23.221], [7.189, 5.609, 23.222], [1.946, 7.267, 19.396], [7.492, 9.291, 17.803], [2.117, 0.414, 19.843], [9.771, 0.359, 22.116], [3.405, 9.111, 21.836], [3.081, 0.359, 23.651], [3.406, 5.61, 21.835], [0.68, 2.106, 21.634], [8.337, 0.357, 23.644], [4.522, 0.359, 22.128], [7.535, 1.86, 17.942], [8.453, 6.93, 14.912], [1.011, 9.093, 19.532], [6.124, 9.059, 19.549], [4.522, 3.861, 22.125], [4.859, 5.445, 17.856], [3.588, 3.779, 18.152], [4.844, 7.376, 15.793], [0.682, 9.104, 21.634], [8.654, 2.108, 21.828], [1.934, 2.108, 23.221], [3.08, 7.359, 23.65], [0.818, 5.572, 19.449], [1.104, 10.173, 14.785], [8.862, 3.681, 17.771], [1.398, 5.503, 15.757], [2.329, 2.027, 17.747], [7.897, 4.618, 15.262], [1.056, 1.649, 15.872], [5.716, 5.381, 15.494], [8.179, 10.312, 12.846], [4.794, 2.066, 18.12], [7.298, 0.302, 19.932], [5.344, 10.273, 15.181], [5.999, 10.102, 13.122], [9.772, 2.934, 15.623], [1.907, 3.932, 14.883], [7.406, 6.772, 16.641], [9.935, 8.136, 13.805], [0.608, 8.498, 15.264], [3.33, 7.413, 17.549], [2.094, 0.33, 12.843], [10.183, 5.529, 15.062]]}, "notes_on_the_results": {"known_limit": "Where our DFT code holds a lanthanide's 4f shell in the core, it uses pslibrary's PAW files with an added f projector. That projector was set by agreement with VASP, so a repeat in VASP isn't wholly independent. "}, "run_times": ["melt and quench of 2 cells with the learned potential PET-MAD, 64 runs (164 atoms): 3,313 to 5,301 s each on 4 vCPUs (AMD EPYC, Intel Xeon).", "r²SCAN relaxation in our DFT code, 128 runs (164 atoms): 157 to 1,051 s each on 16 vCPUs (AMD EPYC, Intel Xeon).", "HSE06 single point in our DFT code, 4 runs (164 atoms): 526 to 1,251 s each on 16 vCPUs (AMD EPYC, Intel Xeon)."]}